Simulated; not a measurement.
{"formula": "LaScSi", "space_group": "I4/mmm", "property": "vacancy", "of": {"defect": "Si vacancy", "charge": 0}, "method": {"name": "r²SCAN supercell, relaxed in a fixed cell", "program": "dft", "known_error": "In 25 pure metals the vacancy's energy was 0.3 eV from the measured one on average and up to 1.1 eV off; no alloy or metallic compound was checked, and of magnetic compounds only two oxides, whose O vacancies were 0.3 and 0.9 eV too high."}, "notes": ["It is in a ferromagnetic supercell of 54 atoms that repeats every 12.3 Å.", "In the compound the chemical potential of Si is at most its element's, and wherever it is lower, the vacancy costs less by as much.", "The remaining notes are on the crystal's structure and ground state.", "r²SCAN can give a metal moments that are too large, or that the real one lacks, and can choose the wrong order."], "structure": {"cell": {"a": 4.352, "c": 16.28}, "sites": [["La", "4e", 0, 0, 0.177], ["Sc", "4c", 0, 0.5, 0], ["Si", "4e", 0, 0, 0.3826]], "relaxed_in": "r²SCAN", "starting_structure": "a calculated one from the Materials Project"}, "values": {"formation_energy_with_its_atom_put_in_its_element_eV": 2.93, "the_same_with_no_atom_moved_eV": 3.08, "element_as": "Si (space group Fd-3m)", "change_of_net_moment_muB": 1.2}, "ground_state": {"method": "r²SCAN", "program": "dft", "energy_above_hull_meV_per_atom": 0, "magnetic_order": "ferromagnetic"}, "notes_on_the_results": {"notes": ["Relaxing moves the nearest atoms: 4 Sc by 0.11 Å outwards; 5 La by 0.04 Å outwards.", "A learned potential (PET-OMat) gave DFT its first guess, and found no other low minimum by pushing the atoms around this vacancy."]}, "run_times": {"this_property": ["The learned potential PET-OMat, relaxations of a supercell with a vacancy (53 atoms, 1 defect position): 35 s on 16 vCPUs (AMD EPYC).", "r²SCAN relaxation in a fixed cell, 2 runs (16 k-points, spin-polarised, 4 steps): 56 s (54 atoms) and 65 s (53 atoms) on 16 vCPUs (AMD EPYC).", "r²SCAN single point, 3 runs (spin-polarised): from 11 s (6 atoms, 1,125 k-points) to 4.6 min (53 atoms, 5×5×5 k-mesh) on 16 vCPUs (AMD EPYC), summing to 5.6 min.", "r²SCAN single point (6 atoms, 144 k-points, spin-polarised): 13 s on 4 vCPUs (AMD EPYC).", "Together these used 2.2 vCPU-hours.", "Its runs, timed or not, include those on the perfect crystal, but not any shared ones behind its element's energy."]}}